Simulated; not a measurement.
{"material": "monolayer SnS on Sc(0001)", "family": "contacts to monolayer semiconductors", "design": {"channel": "SnS", "contact": "Sc", "face": null}, "system": "monolayer SnS on Sc(0001)", "channel": "SnS", "contact": "Sc", "contact_structure": "hcp", "contact_face": "(0001)", "method": "One unstrained sheet on a slab of the contact, relaxed in r²SCAN+rVV10 by our DFT code, with 0.1 eV of Gaussian smearing, from a structure that the learned potential PET-MAD had chosen and relaxed. The Fermi level and the electrostatic potential are from r²SCAN+rVV10 single points in our DFT code. The work of separation is from r²SCAN+rVV10 single points on the whole and its two parts, in our DFT code. The free sheet's HSE06 band edges, from our DFT code, with corrections for spin–orbit coupling and the k-mesh from r²SCAN+rVV10 in VASP 6.6.1 (our patched build), are placed by the electrostatic potential at the sheet's innermost atoms. The values are the cells' weighted mean.", "check_against_measurements": {"summary": "Against published spectra of 18 monolayers on clean conductors (such as those of Bruix et al.), hole barriers were 0.20 eV off (root mean square, and 0.64 at worst), and the change from one channel to another 0.13 eV off, while three monolayer transistors' electron barriers (Xing et al. and Liu et al.) were 0.16 to 0.63 eV under the calculated ones. The change from one contact to another is much less sure: in those spectra it was 0.23 eV off, no better than predicting no change (0.20), and in devices, mostly of thicker flakes that were calculated as one sheet, it was 0.34 eV off against 0.42, a gain that rests on one laboratory's series, with only 5 of 14 large calculated changes measured at half their size or more. One more measured contact gave no result, as its relaxation didn't settle. A later comparison, with one spectrum each of MoSSe, WSSe, PtTe₂, phosphorene, arsenene and PbI₂ (such as that of Sakano et al.), was worse: their hole barriers were 0.38 eV off (0.73 for phosphorene), and a change of channel 0.41 eV, against 0.73 for predicting none. Beyond those, only the dichalcogenides of Mo and W, PtSe₂, InSe and GaSe were compared. The other properties, the metallic compounds and most of the other contacts weren't.", "properties": {"electron barrier": {"bar": "missed, with an error of 0.23 eV in a change of contact in spectra, against 0.20 for predicting no change, though it met the bar in devices and, over all the spectra, for a change of channel", "least_change_taken_as_resolved": "0.45 eV"}, "hole barrier": {"bar": "missed, with an error of 0.23 eV in a change of contact in spectra, against 0.20 for predicting no change, though it met the bar in devices and, over all the spectra, for a change of channel", "least_change_taken_as_resolved": "0.45 eV"}}, "failed": {"a barrier's change between two contacts, against spectra": "an error in a change of 0.23 eV, against a bar of 0.40 and 0.20 for predicting no change, though it beat that against devices"}}, "limits": "This is an ideal, clean and static contact to an undoped sheet, unlike a metal that is evaporated straight onto one. The free sheet's edges are moved rigidly, which leaves out the contact's screening of the gap and the mixing of their states. Barriers read from transistors can be far lower. Only pure Fe, Co and Ni have spin, and no charge density wave is looked for, though a contact's free top layer can relax into one. The sheet can shift one thin slab's work function by up to about 0.3 eV.", "caution": "Some of these results are doubtful; see the notes after them.", "definitions": "The electron barrier is the sheet's conduction edge less the Fermi level, and the hole barrier the Fermi level less its valence edge. The spacing is between the two facing planes of atoms. Each element of the sheet's lower face counts as a plane of its own, and the spacing is to the mean height of whichever lies lower. The work of separation parts the two without letting either relax.", "free_sheet": {"structure": "puckered", "lattice_A": [3.959, 4.351], "ionisation_energy_eV": 5.134, "electron_affinity_eV": 2.996}, "values": {"electron_barrier_eV": 0.942, "hole_barrier_eV": 1.196, "work_function_of_slab_underside_eV": 3.718, "vacuum_level_change_on_adding_sheet_eV": 0.424, "rigid_work_of_separation_J_per_m2": 4.958, "spacing_between_outer_planes_A": 1.652}, "cells": [{"contact_thickness": "4 planes", "contact_strains": [0.0187, -0.0334], "area_A2": 103.35, "weight": 0.5, "values": {"electron_barrier_eV": 0.942, "hole_barrier_eV": 1.196, "work_function_of_slab_underside_eV": 3.705, "vacuum_level_change_on_adding_sheet_eV": 0.438, "rigid_work_of_separation_J_per_m2": 4.955, "spacing_between_outer_planes_A": 1.65}, "largest_force_eV_per_A": 0.038, "structure_from_learned_potential": {"cell_A": [[0.0, 8.701, 0.0], [-11.878, 0.0, 0.0], [0.0, 0.0, 28.646]], "symbols": ["Sn", "Sn", "S", "S", "Sn", "Sn", "S", "S", "Sn", "Sn", "S", "S", "Sn", "Sn", "S", "S", "Sn", "Sn", "S", "S", "Sn", "Sn", "S", "S", "Sc", "Sc", "Sc", "Sc", "Sc", "Sc", "Sc", "Sc", "Sc", "Sc", "Sc", "Sc", "Sc", "Sc", "Sc", "Sc", "Sc", "Sc", "Sc", "Sc", "Sc", "Sc", "Sc", "Sc", "Sc", "Sc", "Sc", "Sc", "Sc", "Sc", "Sc", "Sc", "Sc", "Sc", "Sc", "Sc", "Sc", "Sc", "Sc", "Sc", "Sc", "Sc", "Sc", "Sc"], "positions_A": [[-15.819, 6.481, 18.585], [-13.704, 10.39, 20.178], [-16.617, 7.384, 20.914], [-13.746, 8.067, 16.518], [-16.876, 10.259, 17.658], [-13.521, 14.109, 20.996], [-15.64, 12.945, 19.9], [-14.297, 13.417, 16.533], [-12.364, 6.711, 18.424], [-9.763, 10.217, 18.99], [-11.694, 8.739, 19.834], [-10.081, 9.299, 16.486], [-13.872, 10.759, 17.226], [-9.267, 14.778, 20.264], [-12.008, 12.217, 20.439], [-10.997, 12.603, 16.41], [-9.616, 5.999, 17.302], [-6.007, 9.554, 20.473], [-8.068, 8.337, 19.551], [-6.507, 8.548, 16.349], [-7.318, 11.99, 17.367], [-5.541, 13.678, 21.646], [-7.353, 13.158, 19.96], [-5.86, 14.011, 16.556], [-2.226, 6.382, 14.69], [-1.092, 3.297, 14.767], [-0.099, 0.138, 14.874], [-5.459, 7.026, 14.695], [-4.348, 3.824, 15.205], [-3.295, 0.796, 14.783], [-8.664, 7.934, 14.94], [-7.665, 4.836, 14.769], [-6.522, 1.638, 14.64], [-10.849, 5.636, 14.587], [-9.703, 2.466, 14.845], [-2.52, 4.482, 12.163], [-1.44, 1.318, 12.163], [-0.36, 6.856, 12.163], [-5.759, 5.274, 12.163], [-4.679, 2.109, 12.163], [-3.599, 7.647, 12.163], [-8.998, 6.064, 12.163], [-7.919, 2.9, 12.163], [-6.839, 8.438, 12.163], [-11.158, 3.691, 12.163], [-10.078, 0.527, 12.163], [-2.16, 6.328, 9.547], [-1.08, 3.164, 9.547], [0.0, 0.0, 9.547], [-5.399, 7.119, 9.547], [-4.319, 3.955, 9.547], [-3.239, 0.791, 9.547], [-8.638, 7.91, 9.547], [-7.559, 4.746, 9.547], [-6.479, 1.582, 9.547], [-10.798, 5.537, 9.547], [-9.718, 2.373, 9.547], [-2.52, 4.482, 7.0], [-1.44, 1.318, 7.0], [-0.36, 6.856, 7.0], [-5.759, 5.274, 7.0], [-4.679, 2.109, 7.0], [-3.599, 7.647, 7.0], [-8.998, 6.064, 7.0], [-7.919, 2.9, 7.0], [-6.839, 8.438, 7.0], [-11.158, 3.691, 7.0], [-10.078, 0.527, 7.0]]}, "structure_after_dft": {"cell_A": [[0.0, 8.701, 0.0], [-11.878, 0.0, 0.0], [0.0, 0.0, 28.646]], "symbols": ["Sn", "Sn", "S", "S", "Sn", "Sn", "S", "S", "Sn", "Sn", "S", "S", "Sn", "Sn", "S", "S", "Sn", "Sn", "S", "S", "Sn", "Sn", "S", "S", "Sc", "Sc", "Sc", "Sc", "Sc", "Sc", "Sc", "Sc", "Sc", "Sc", "Sc", "Sc", "Sc", "Sc", "Sc", "Sc", "Sc", "Sc", "Sc", "Sc", "Sc", "Sc", "Sc", "Sc", "Sc", "Sc", "Sc", "Sc", "Sc", "Sc", "Sc", "Sc", "Sc", "Sc", "Sc", "Sc", "Sc", "Sc", "Sc", "Sc", "Sc", "Sc", "Sc", "Sc"], "positions_A": [[-15.916, 6.486, 18.704], [-13.69, 10.371, 20.182], [-16.597, 7.406, 21.023], [-13.951, 8.014, 16.511], [-16.883, 10.309, 17.701], [-13.553, 14.085, 21.054], [-15.652, 12.924, 19.98], [-14.306, 13.378, 16.538], [-12.539, 6.738, 18.407], [-9.754, 10.181, 18.98], [-11.688, 8.696, 19.835], [-10.133, 9.255, 16.504], [-13.909, 10.762, 17.237], [-9.212, 14.828, 20.296], [-12.016, 12.248, 20.397], [-10.946, 12.572, 16.348], [-9.81, 6.013, 17.366], [-6.052, 9.537, 20.48], [-8.012, 8.299, 19.356], [-6.397, 8.569, 16.261], [-7.334, 12.012, 17.38], [-5.598, 13.701, 21.672], [-7.304, 13.214, 19.853], [-5.919, 14.015, 16.482], [-2.272, 6.329, 14.673], [-1.106, 3.262, 14.76], [-0.204, 0.084, 14.961], [-5.465, 6.969, 14.632], [-4.384, 3.822, 15.182], [-3.432, 0.784, 14.771], [-8.681, 7.899, 14.959], [-7.824, 4.824, 14.826], [-6.563, 1.66, 14.61], [-10.908, 5.642, 14.57], [-9.766, 2.357, 14.758], [-2.52, 4.482, 12.158], [-1.44, 1.318, 12.158], [-0.36, 6.856, 12.158], [-5.759, 5.274, 12.158], [-4.679, 2.109, 12.158], [-3.599, 7.647, 12.158], [-8.998, 6.064, 12.158], [-7.919, 2.9, 12.158], [-6.839, 8.438, 12.158], [-11.158, 3.691, 12.158], [-10.078, 0.527, 12.158], [-2.16, 6.328, 9.55], [-1.08, 3.164, 9.55], [0.0, 0.0, 9.55], [-5.399, 7.119, 9.55], [-4.319, 3.955, 9.55], [-3.239, 0.791, 9.55], [-8.638, 7.91, 9.55], [-7.559, 4.746, 9.55], [-6.479, 1.582, 9.55], [-10.798, 5.537, 9.55], [-9.718, 2.373, 9.55], [-2.52, 4.482, 7.009], [-1.44, 1.318, 7.009], [-0.36, 6.856, 7.009], [-5.759, 5.274, 7.009], [-4.679, 2.109, 7.009], [-3.599, 7.647, 7.009], [-8.998, 6.064, 7.009], [-7.919, 2.9, 7.009], [-6.839, 8.438, 7.009], [-11.158, 3.691, 7.009], [-10.078, 0.527, 7.009]]}}, {"contact_thickness": "5 planes", "contact_strains": [0.0187, -0.0334], "area_A2": 103.35, "weight": 0.5, "values": {"electron_barrier_eV": 0.942, "hole_barrier_eV": 1.196, "work_function_of_slab_underside_eV": 3.731, "vacuum_level_change_on_adding_sheet_eV": 0.411, "rigid_work_of_separation_J_per_m2": 4.96, "spacing_between_outer_planes_A": 1.654}, "largest_force_eV_per_A": 0.038, "structure_from_learned_potential": {"cell_A": [[0.0, 8.701, 0.0], [-11.878, 0.0, 0.0], [0.0, 0.0, 31.294]], "symbols": ["Sn", "Sn", "S", "S", "Sn", "Sn", "S", "S", "Sn", "Sn", "S", "S", "Sn", "Sn", "S", "S", "Sn", "Sn", "S", "S", "Sn", "Sn", "S", "S", "Sc", "Sc", "Sc", "Sc", "Sc", "Sc", "Sc", "Sc", "Sc", "Sc", "Sc", "Sc", "Sc", "Sc", "Sc", "Sc", "Sc", "Sc", "Sc", "Sc", "Sc", "Sc", "Sc", "Sc", "Sc", "Sc", "Sc", "Sc", "Sc", "Sc", "Sc", "Sc", "Sc", "Sc", "Sc", "Sc", "Sc", "Sc", "Sc", "Sc", "Sc", "Sc", "Sc", "Sc", "Sc", "Sc", "Sc", "Sc", "Sc", "Sc", "Sc", "Sc", "Sc", "Sc", "Sc"], "positions_A": [[-12.594, 5.667, 21.206], [-10.447, 9.582, 22.823], [-13.376, 6.573, 23.546], [-10.504, 7.274, 19.175], [-13.629, 9.468, 20.304], [-10.264, 13.314, 23.612], [-12.391, 12.139, 22.532], [-11.046, 12.625, 19.177], [-9.088, 5.911, 21.051], [-6.512, 9.424, 21.633], [-8.434, 7.935, 22.475], [-6.842, 8.505, 19.13], [-10.619, 9.958, 19.872], [-6.014, 13.987, 22.921], [-8.751, 11.405, 23.106], [-7.74, 11.809, 19.059], [-6.334, 5.194, 19.956], [-2.753, 8.751, 23.122], [-4.819, 7.543, 22.196], [-3.266, 7.752, 19.002], [-4.078, 11.198, 20.029], [-2.281, 12.87, 24.294], [-4.108, 12.352, 22.623], [-2.606, 13.215, 19.215], [-2.216, 6.23, 17.352], [-1.101, 3.032, 17.85], [-0.056, 0.004, 17.434], [-5.421, 7.143, 17.589], [-4.436, 4.05, 17.439], [-3.282, 0.85, 17.3], [-8.742, 8.05, 17.524], [-7.61, 4.852, 17.247], [-6.465, 1.668, 17.482], [-10.862, 5.594, 17.337], [-9.721, 2.506, 17.419], [-2.52, 4.482, 14.816], [-1.44, 1.318, 14.816], [-0.36, 6.856, 14.816], [-5.759, 5.274, 14.816], [-4.679, 2.109, 14.816], [-3.599, 7.647, 14.816], [-8.998, 6.064, 14.816], [-7.919, 2.9, 14.816], [-6.839, 8.438, 14.816], [-11.158, 3.691, 14.816], [-10.078, 0.527, 14.816], [-2.16, 6.328, 12.179], [-1.08, 3.164, 12.179], [0.0, 0.0, 12.179], [-5.399, 7.119, 12.179], [-4.319, 3.955, 12.179], [-3.239, 0.791, 12.179], [-8.638, 7.91, 12.179], [-7.559, 4.746, 12.179], [-6.479, 1.582, 12.179], [-10.798, 5.537, 12.179], [-9.718, 2.373, 12.179], [-2.52, 4.482, 9.544], [-1.44, 1.318, 9.544], [-0.36, 6.856, 9.544], [-5.759, 5.274, 9.544], [-4.679, 2.109, 9.544], [-3.599, 7.647, 9.544], [-8.998, 6.064, 9.544], [-7.919, 2.9, 9.544], [-6.839, 8.438, 9.544], [-11.158, 3.691, 9.544], [-10.078, 0.527, 9.544], [-2.16, 6.328, 7.0], [-1.08, 3.164, 7.0], [0.0, 0.0, 7.0], [-5.399, 7.119, 7.0], [-4.319, 3.955, 7.0], [-3.239, 0.791, 7.0], [-8.638, 7.91, 7.0], [-7.559, 4.746, 7.0], [-6.479, 1.582, 7.0], [-10.798, 5.537, 7.0], [-9.718, 2.373, 7.0]]}, "structure_after_dft": {"cell_A": [[0.0, 8.701, 0.0], [-11.878, 0.0, 0.0], [0.0, 0.0, 31.294]], "symbols": ["Sn", "Sn", "S", "S", "Sn", "Sn", "S", "S", "Sn", "Sn", "S", "S", "Sn", "Sn", "S", "S", "Sn", "Sn", "S", "S", "Sn", "Sn", "S", "S", "Sc", "Sc", "Sc", "Sc", "Sc", "Sc", "Sc", "Sc", "Sc", "Sc", "Sc", "Sc", "Sc", "Sc", "Sc", "Sc", "Sc", "Sc", "Sc", "Sc", "Sc", "Sc", "Sc", "Sc", "Sc", "Sc", "Sc", "Sc", "Sc", "Sc", "Sc", "Sc", "Sc", "Sc", "Sc", "Sc", "Sc", "Sc", "Sc", "Sc", "Sc", "Sc", "Sc", "Sc", "Sc", "Sc", "Sc", "Sc", "Sc", "Sc", "Sc", "Sc", "Sc", "Sc", "Sc"], "positions_A": [[-12.652, 5.704, 21.331], [-10.443, 9.575, 22.807], [-13.349, 6.604, 23.651], [-10.687, 7.227, 19.138], [-13.627, 9.5, 20.316], [-10.3, 13.29, 23.679], [-12.396, 12.131, 22.595], [-11.048, 12.593, 19.167], [-9.284, 5.947, 21.033], [-6.505, 9.388, 21.611], [-8.438, 7.903, 22.466], [-6.887, 8.465, 19.136], [-10.646, 9.975, 19.864], [-5.965, 14.029, 22.927], [-8.764, 11.448, 23.034], [-7.691, 11.779, 18.993], [-6.554, 5.22, 19.996], [-2.792, 8.742, 23.103], [-4.768, 7.509, 22.01], [-3.194, 7.77, 18.899], [-4.069, 11.225, 20.021], [-2.34, 12.895, 24.293], [-4.06, 12.406, 22.484], [-2.656, 13.225, 19.124], [-2.217, 6.189, 17.278], [-1.129, 3.029, 17.816], [-0.161, 0.001, 17.39], [-5.445, 7.11, 17.581], [-4.564, 4.033, 17.462], [-3.308, 0.864, 17.247], [-8.825, 7.993, 17.581], [-7.655, 4.84, 17.203], [-6.515, 1.572, 17.395], [-10.899, 5.542, 17.302], [-9.731, 2.476, 17.389], [-2.52, 4.482, 14.792], [-1.44, 1.318, 14.792], [-0.36, 6.856, 14.792], [-5.759, 5.274, 14.792], [-4.679, 2.109, 14.792], [-3.599, 7.647, 14.792], [-8.998, 6.064, 14.792], [-7.919, 2.9, 14.792], [-6.839, 8.438, 14.792], [-11.158, 3.691, 14.792], [-10.078, 0.527, 14.792], [-2.16, 6.328, 12.202], [-1.08, 3.164, 12.202], [0.0, 0.0, 12.202], [-5.399, 7.119, 12.202], [-4.319, 3.955, 12.202], [-3.239, 0.791, 12.202], [-8.638, 7.91, 12.202], [-7.559, 4.746, 12.202], [-6.479, 1.582, 12.202], [-10.798, 5.537, 12.202], [-9.718, 2.373, 12.202], [-2.52, 4.482, 9.575], [-1.44, 1.318, 9.575], [-0.36, 6.856, 9.575], [-5.759, 5.274, 9.575], [-4.679, 2.109, 9.575], [-3.599, 7.647, 9.575], [-8.998, 6.064, 9.575], [-7.919, 2.9, 9.575], [-6.839, 8.438, 9.575], [-11.158, 3.691, 9.575], [-10.078, 0.527, 9.575], [-2.16, 6.328, 7.026], [-1.08, 3.164, 7.026], [0.0, 0.0, 7.026], [-5.399, 7.119, 7.026], [-4.319, 3.955, 7.026], [-3.239, 0.791, 7.026], [-8.638, 7.91, 7.026], [-7.559, 4.746, 7.026], [-6.479, 1.582, 7.026], [-10.798, 5.537, 7.026], [-9.718, 2.373, 7.026]]}}], "notes_on_the_results": {"notes": ["in the first cell, the contact's top atoms have rearranged, by up to 0.42 Å over the learned potential's relaxation and DFT's, while the slab's underside was held flat, so the barriers and the step in the vacuum level include any change that this makes in the contact", "in the first cell, the atoms of the sheet's second plane, which is its lowest when free, lie from 2.45 to 3.91 Å over the contact's top plane, and the barriers are means over places that differ by up to 0.41 eV", "in the second cell, the contact's top atoms have rearranged, by up to 0.42 Å over the learned potential's relaxation and DFT's, while the slab's underside was held flat, so the barriers and the step in the vacuum level include any change that this makes in the contact", "in the second cell, the atoms of the sheet's second plane, which is its lowest when free, lie from 2.44 to 3.91 Å over the contact's top plane, and the barriers are means over places that differ by up to 0.41 eV", "a bond in the sheet has changed by over 10%, so the barriers only say where the free sheet's edges would lie"]}, "run_times": ["starting structure from the learned potential PET-MAD, 2 runs (68 to 79 atoms): 62 to 107 s each on 16 vCPUs (AMD EPYC, Intel Xeon).", "r²SCAN+rVV10 relaxation in our DFT code, 2 runs (68 to 79 atoms): 488 to 813 s each on 16 vCPUs (AMD EPYC).", "r²SCAN+rVV10 single point in our DFT code, 2 runs (68 to 79 atoms): 121 to 158 s each on 60 vCPUs (AMD EPYC).", "r²SCAN+rVV10 single points on the whole and its two parts in our DFT code, 2 runs (68 to 79 atoms): 259 to 295 s each on 16 vCPUs (AMD EPYC, Intel Xeon)."]}